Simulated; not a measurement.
{"formula": "LiScGeS3", "space_group": "P2_1/m", "property": "refractive index and optical absorption", "method": {"name": "r²SCAN+rVV10 by independent particles, moved to HSE06's gap, without excitons, local fields, phonons or spin–orbit coupling", "program": "dft", "known_error": "In our tests on 54 crystals with direct gaps over 1.2 eV, it missed the refractive index measured below the gap by 3% on average, while Abbe numbers were about a quarter too high, and absorption near the edge was often only half the measured."}, "notes": ["Local fields would lower the index and the absorption most for light polarised perpendicular to its layers. In our tests on four layered semiconductors, that index less the one within the layers was 0.2 to 0.6 too high, so a large birefringence may be half the real one, and a small one many times too small or of the wrong sign.", "The onsets share the error of HSE06's gap. In our tests on 150 semiconductors to which it gave 1 to 4 eV, HSE06 missed the measured gap by 0.3 eV on average, and was up to about 1 eV too narrow in ionic ones.", "Coordinates of k are in the reciprocal axes of the conventional cell.", "The remaining notes are on the crystal's structure and ground state.", "The gap in r²SCAN+rVV10 is typically 20 to 30% too narrow, by our tests."], "caution": "Some of these results are doubtful; see the notes after them.", "values": {"refractive_index_at_long_wavelengths": 2.71, "electronic_permittivity": 7.34, "refractive_index_at_589_nm": 3.02, "refractive_index_at_589_nm_by_polarisation": {"at 33° from a": 2.73, "along b": 3.14, "at 22° from c": 3.17}, "birefringence_at_long_wavelengths": 0.258, "birefringence_at_589_nm": 0.436, "abbe_number": null, "onset_of_direct_absorption_at_1_per_μm_eV": 1.96, "onset_above_band_gap_eV": 0.12, "onset_of_direct_absorption_at_10_per_μm_eV": 2.88, "direct_absorption_at_589_nm_per_μm": 1.3, "efficiency_of_an_ideal_solar_cell_0.5_μm_thick_by_direct_absorption_percent": 19.9}, "structure": {"cell": {"a": 6.168, "b": 3.635, "c": 10.685, "beta": 101.45}, "sites": [["Li", "2e", 0.0472, 0.25, 0.1538], ["Sc", "2e", 0.547, 0.25, 0.1496], ["Ge", "2e", 0.3631, 0.25, 0.5681], ["S", "2e", 0.2383, 0.25, 0.947], ["S", "2e", 0.6601, 0.25, 0.7517], ["S", "2e", 0.8373, 0.25, 0.3567]], "relaxed_in": "r²SCAN+rVV10", "starting_structure": "a calculated one from the Open Quantum Materials Database"}, "ground_state": {"method": "r²SCAN+rVV10", "program": "dft", "energy_above_hull_meV_per_atom": 37, "magnetic_order": "none"}, "notes_on_the_results": {"notes": ["Every transition is moved up by 0.53 eV, which makes the least direct gap 1.92 eV, as in HSE06. The band gap in HSE06 is 1.84 eV, and without phonons nothing is absorbed between the two.", "The transition across r²SCAN+rVV10's least direct gap, at a point near k = (0.33, 0, 0), is weak: its Kane energy 2|p|²/m is 0.16 eV, as a mean over polarisations. The first transition at that point whose mean Kane energy is 1 eV or more lies 1.50 eV higher.", "Some polarisation reaches 1 per μm at 1.92 eV, and at 2.78 eV all of them do, a spread of 0.87 eV. The first polarisation lies at 34° from a and the last at 42° from a, 76° apart.", "Up to 9 eV, the mean ε₂, smoothed by 0.1 eV, has peaks of 11 at 3.8 eV and 11 at 6.0 eV.", "Light of 589 nm lies above the direct gap, so the index there is the real part of a complex one, which we haven't tested and which can change fast with the wavelength. The mean index rises by 0.2349 from 656 to 486 nm, for an Abbe number of 8.6, which doesn't count, since the crystal absorbs at or near those wavelengths.", "Sunlight (AM1.5G) offers 18.5 mA/cm² above the band gap of 1.84 eV, of which a film 500 nm thick on a mirror, with no reflection at its front, absorbs 14.1 by direct transitions. With only the radiative loss of a perfect absorber with that gap, a film's efficiency would be 19.9%.", "The remaining notes are on the crystal's structure and ground state.", "The crystal's relaxation moved far from the starting structure."]}, "run_times": {"this_property": ["HSE06 single point with band energies (12 atoms, 72 k-points, bands at 8 k-points): 15 s on 16 vCPUs (AMD EPYC).", "r²SCAN+rVV10 single point with independent-particle optics (12 atoms, 80 k-points, 102 bands, k·p interpolation between the k-points): 48 s on 4 vCPUs (Intel Xeon).", "r²SCAN+rVV10 single point with independent-particle optics (12 atoms, 80 k-points, 1 k-point for the optics, 28 empty bands): 27 s on 4 vCPUs (Intel Xeon).", "Together these used 9.0 vCPU-minutes."]}}